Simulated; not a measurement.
{"formula": "Sc4Mg3Co", "space_group": "P4/mmm", "property": "plasma frequency and Fermi velocity", "method": {"name": "r²SCAN", "program": "The DFT code and BoltzTraP2 26.3.1", "known_error": "In our tests on 28 metals, its plasma frequencies missed the measured ones by 13% in the median and were mostly too high, most of all in the magnets Fe and FeSn, at 1.7 and 2.6 times the measured."}, "notes": ["BoltzTraP2 interpolated the bands from 132 irreducible k-points. The sums over the Fermi surface are at 300 K, without spin–orbit coupling. The plasma frequency is Drude's, unscreened. All electrons are taken to have one mean free path λ, which isn't calculated. Correlations that make electrons heavier are left out.", "These are the figures of the magnetic order that is given, and can change much with that order.", "The remaining notes are on the crystal's structure and ground state.", "r²SCAN puts the magnetic metals Cr, Fe and Co too low in energy beside many of their compounds, so one that has been made can seem unstable, most of all where that element is among its competing phases.", "r²SCAN can give a metal moments that are too large, or that the real one lacks, and can choose the wrong order."], "caution": "The crystal's structure or ground state is in some doubt; see the notes after the results.", "structure": {"cell": {"a": 3.215, "c": 16.656}, "sites": [["Sc", "2g", 0, 0, 0.1361], ["Sc", "2g", 0, 0, 0.4098], ["Mg", "1c", 0.5, 0.5, 0], ["Mg", "2h", 0.5, 0.5, 0.2699], ["Co", "1d", 0.5, 0.5, 0.5]], "relaxed_in": "r²SCAN", "starting_structure": "a calculated one from the Alexandria database"}, "values": {"plasma_frequency_eV": 3.51, "rms_fermi_velocity_1e5_m_per_s": 4.31, "resistivity_times_mean_free_path_1e-16_ohm_m2": 18.3, "lowest_plasma_frequency_eV": 1.99, "highest_plasma_frequency_eV": 4.06, "resistivity_times_mean_free_path_along_best_axis_1e-16_ohm_m2": 14.3, "resistivity_times_mean_free_path_along_worst_axis_1e-16_ohm_m2": 42.3, "spin_polarisation_of_current_percent": 31}, "ground_state": {"method": "r²SCAN", "program": "dft", "energy_above_hull_meV_per_atom": 13, "magnetic_order": "ferromagnetic", "kind_of_order_is_decided_in_this_method": false}, "notes_on_the_results": {"notes": ["The plasma frequency is 4.06 eV in the ab plane and 1.99 along c, with a root mean square of 3.51.", "The resistivity times λ is 14.3 × 10⁻¹⁶ Ω m² in the ab plane and 42.3 along c, with a harmonic mean of 18.3.", "The mean plasma frequency is 2.84 eV for the majority spin and 2.06 eV for the minority spin, which add in squares. In these sums the two spins have 0.36 and 0.18 states per eV and atom, with root-mean-square velocities of 4.29 and 4.36 × 10⁵ m/s. With one relaxation time, the current's spin polarisation is 31%, in favour of the majority spin.", "The remaining notes are on the crystal's structure and ground state.", "The magnetic order is undecided, since the lowest states are too close to rank with confidence."]}, "run_times": {"this_property": ["r²SCAN single point with band energies, 3 runs (8 atoms, 968 k-points, spin-polarised): from 16 s (bands at 56 k-points) to 43 s (bands at 320 k-points) on 16 vCPUs (AMD EPYC), summing to 80 s.", "BoltzTraP2, band interpolation and Boltzmann transport, 2 runs (8 atoms): 6 s (14 bands, 56 irreducible k-points) and 7 s (15 bands, 132 irreducible k-points) on 4 vCPUs (Intel Xeon).", "Together these used 22 vCPU-minutes."]}}